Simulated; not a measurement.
{"formula": "V2W", "space_group": "P-3m1", "property": "magnetic ground state among collinear orders", "method": {"name": "r²SCAN", "program": "dft", "known_error": "On metals of V to Ni other than oxides and halides in our tests, it told rightly whether a magnet has a net moment or is an antiferromagnet in 82 of 96, made strong magnets' net moments 14% too large on average, and gave moments to 13 of 22 that have no magnetic order. Its competing phases and elements may have used one too. Put on one zero, their energies agreed within 0.13 meV per atom in nine of ten, but about one magnetic run in fifty ended in another state."}, "notes": ["The moments are spins alone, and a site's is that within a sphere whose radius is about 0.4 of its atom's shortest bond.", "The values with spin–orbit coupling rest on a further run, with no atom moved and the spins started along c. All the others leave it out.", "Moments that are too large can reverse the polarisation's sign, as they do in iron.", "In our tests r²SCAN made most magnetic metals' net moments too large, a few by over half. A weak moment can be several times too large, and even a large one may not be real."], "caution": "Some of these results are doubtful; see the notes after them.", "structure": {"cell": {"a": 4.269, "c": 2.689}, "sites": [["V", "2d", "1/3", "2/3", 0.3256], ["W", "1a", 0, 0, 0]], "relaxed_in": "r²SCAN", "starting_structure": "a calculated one from the Alexandria database"}, "values": {"magnetic_order": "ferromagnetic", "kind_of_order_is_decided_in_this_method": false, "net_moment_μB_per_formula_unit": 0.37, "magnetisation_T": 0.1, "site_moments_μB": {"V": 0.18, "W": -0.04}, "spin_polarisation_at_fermi_level_percent": -12, "with_spin_orbit": {"sizes_of_spin_moments_μB": {"V": 0.11}, "net_spin_moment_μB_per_formula_unit": 0.23}, "without_it_on_the_same_k_points": {"sizes_of_spin_moments_μB": {"V": 0.15}, "net_spin_moment_μB_per_formula_unit": 0.31}, "list_of_orders": [{"order": "parallel spins", "energy_meV_per_magnetic_atom": 0}, {"order": "no moments", "energy_meV_per_magnetic_atom": 0.4}]}, "ground_state": {"method": "r²SCAN", "program": "dft", "energy_above_hull_meV_per_atom": 0}, "notes_on_the_results": {"notes": ["By their coarse meshes of k-points, the list's energies can be several meV off.", "The polarisation is averaged over about 0.1 eV, and is negative since it favours the minority spin.", "Learned potentials relaxed some other structures of this formula and put them higher, and DFT didn't calculate them, so one may still be lower.", "The magnetic order is undecided, since the lowest states are too close to rank with confidence. One of them has no moments, and the values are for another. DFT often gives a metal weak moments that the real one lacks, so this one's may not be real.", "This is the lowest state found from ten collinear starts. The list's distances and energies, per V, are from rougher runs with fewer k-points, on the structure relaxed from parallel spins. With the two compared states relaxed and with the full k-points, the best other state lies 0.5 meV per V higher."]}}